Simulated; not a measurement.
{"fragment": "HMe-amd", "formula": "C4H10N2", "abbreviations": {"HMe-amd": "N,N'-dimethylacetamidine, C4H10N2"}, "face": "CoSi₂(111)", "about": "Part of a network of reactions for the thermal atomic layer deposition of CoSi2 on itself. The slab was cut from the crystal at rev-vdW-DF2's lattice (a = 5.349 Å), and is 10.7 Å thick, with its lowest 50% of atoms held and Si outermost. In rev-vdW-DF2 it had the lowest surface energy of 18 endings of 9 low-index faces that aren't polar, each in its smallest cell, at chemical potentials midway between those of the film's equilibria with its two neighbouring solids. In rev-vdW-DF2's tests of this slab with Cl, CO and an adatom, a finer k-mesh than the energies' moved an energy of adsorption by up to 0.02 eV (1.6%), a wider cell (where the site was the same) by 0.01 eV (1.2%), and more held layers by 0.09 eV (7.5%), where the percentages are of those energies' mean size.", "method": "Plane-wave PAW DFT. rev-vdW-DF2 made the structures and vibrations, from starts that learned potentials proposed, and r²SCAN+rVV10, optB88-vdW and RPBE are single points on those structures. optB88-vdW is close kin to rev-vdW-DF2, so their agreement shows little, and RPBE has no dispersion, so it binds large fragments too weakly. A star marks what is adsorbed. Each fragment is alone in its cell on a clean face, where a film that grows is crowded and rough. Energies are electronic, with no zero-point energy unless they say so. The slab is Co36Si72, with its lowest 54 atoms held, in a cell of 1.12 nm² by 30 Å, with a dipole correction. Its k-mesh is 2×2 shifted for structures and 3×3 shifted for energies, which are extrapolated from a Gaussian smearing of 0.2 eV. Each energy had a search for lower electronic states. rev-vdW-DF2's also tested for a magnet, and the other methods have spin only where it found one. Free molecules and solids were relaxed in rev-vdW-DF2 too, in cells and meshes of their own, and each method has one cutoff for them and the slab. Atoms count as bonded within 1.22 times the sum of their covalent radii plus 0.1 Å, and hollows of different stacking aren't told apart. Wavenumbers are with the slab held still, so by the reduced mass the stretch of a bond to one of its atoms is too low, by up to about half where that atom is much the lighter.", "search": "The learned potential PET-MAD relaxed 112 starts, which were made by docking it at random sites. It then tried 96 changes to the lowest. Another learned potential relaxed 144 more starts. DFT relaxed 5 of the proposed structures.", "known_errors": ["Against 9 binding energies of H, O and small molecules on Ru, Rh and Ir, derived from measurements, the mean absolute error was 0.33 eV (29% of the mean size) in rev-vdW-DF2, 0.49 (43%) in r²SCAN+rVV10, 0.33 (29%) in optB88-vdW and 0.29 (25%) in RPBE. In rev-vdW-DF2, all of them were too strong. RPBE's error is mostly that of NH₃ and two alkanes, which it binds too weakly or not at all. In rev-vdW-DF2, 7 differences between them of over 0.2 eV (0.61 on average) were 25% off, and 100% had the right sign. So rev-vdW-DF2 missed our pass mark (0.2 eV and 25%, with differences under 50% off and 85% right in sign). Trends between faces are barely tested. No measured case had a halogen, a precursor or a large ligand, or was on Mo or a compound.", "A random 75 early fragments were searched again, about three times as hard and from another seed. In rev-vdW-DF2 that found a state over 0.1 eV lower (3% of a mean formation energy) in 6 of them, by at most 0.8 eV. The larger ones among them had had about 50 to 65 starts on PET-MAD, where later ones have 112."], "adsorption_energy_eV": {"reaction": "HMe-amd(g) → HMe-amd*", "rev-vdW-DF2": -1.53, "r²SCAN+rVV10": -1.74, "optB88-vdW": -1.56, "RPBE": -0.54, "range": "1.20 eV, 89% of their mean size (0.21 eV without RPBE)", "signs": "agree"}, "formation_energy_eV": {"reaction": "4 CH4(g) + 2 NH3(g) → HMe-amd* + 6 H2(g)", "rev-vdW-DF2": 3.01, "r²SCAN+rVV10": 3.41, "optB88-vdW": 2.93, "RPBE": 4.79, "range": "1.86 eV, 53% of their mean size (0.48 eV without RPBE)", "signs": "agree"}, "desorption": {"about": "Whole, by detailed balance with an ideal gas, assuming that every collision sticks with no barrier, on 15 sites a nm². It may react sooner. The adsorbate's atoms vibrate harmonically on a rigid slab, with imaginary modes and those under 50 cm⁻¹ raised to that, which understates the entropy of what is loosely bound.", "°C": [200, 300, 400], "rev-vdW-DF2_zero_point_change_on_adsorbing_eV": 0.06, "free_energy_of_adsorption_at_10_Pa_eV": {"rev-vdW-DF2": [-0.13, 0.15, 0.42], "r²SCAN+rVV10": [-0.34, -0.06, 0.21], "optB88-vdW": [-0.16, 0.12, 0.39]}, "log10_rate_constant_per_s": {"rev-vdW-DF2": [2.6, 5.2, 7.0], "r²SCAN+rVV10": [0.3, 3.4, 5.5], "optB88-vdW": [2.2, 4.9, 6.8], "range": [2.3, 1.8, 1.5]}, "unbound_at_this_structure_or_too_weakly_bound_for_a_rate_in": ["RPBE"]}, "in_rev-vdW-DF2": {"bonded": "N to 1 Si", "bonds_to_the_slab_Å": {"N5–Si(s)": [1.91]}, "own_bonds_Å": {"C1–N5": 1.47, "N5–C6": 1.34, "C6–C7": 1.5, "C6–N11": 1.33, "N11–C13": 1.45}, "bader_charge_e": -0.09, "bader_charges_e": {"C1": 0.32, "N5": -1.35, "C6": 1.07, "C7": 0.02, "N11": -1.16, "C13": 0.35}, "work_function_eV": {"clean": 5.15, "with_it": 3.38}, "largest_move_of_a_slab_atom_Å": 0.16, "wavenumbers_cm-1": "19 47 75 88 112 128 144 161 204 221 288 309 383 509 528 595 683 805 966 1012 1036 1082 1090 1103 1135 1176 1351 1376 1388 1413 1415 1425 1433 1439 1448 1461 1477 1595 2923 2930 2967 2974 2988 2990 3019 3021 3024 3075", "poses_and_their_eV_above_it_on_the_structures_mesh": [["N to 1 Si", 0.0], ["N to 1 Si (×2); C to 1 Co", 0.28]], "structure_Å": "C1 0.00 0.00 2.55; H2 0.51 0.55 3.35; H3 -0.28 -1.00 2.91; H4 0.71 -0.12 1.73; N5 -1.16 0.74 2.06; C6 -2.08 1.11 2.96; C7 -1.97 0.64 4.38; H8 -1.90 -0.46 4.41; H9 -1.06 1.04 4.86; H10 -2.84 0.95 4.97; N11 -3.08 1.91 2.62; H12 -3.13 2.17 1.61; C13 -4.23 2.28 3.42; H14 -3.95 2.90 4.29; H15 -4.89 2.89 2.78; H16 -4.81 1.41 3.76; Si(s) -1.27 0.91 0.16"}, "run_times": ["a search for a fragment's poses with the learned potential PET-MAD (124 atoms): 1,457 s on 16 vCPUs (Intel Xeon).", "relaxations with a learned potential, and not DFT (124 atoms): 20 s on one shared H100.", "rev-vdW-DF2 relaxation of a slab, 6 runs (108 to 124 atoms): 32 to 396 s each on 16 vCPUs (AMD EPYC).", "rev-vdW-DF2 single point on a slab, with a search for lower electronic states, 3 runs (108 to 124 atoms): 27 to 418 s each on 16 vCPUs (AMD EPYC).", "r²SCAN+rVV10 single point on a slab, with a search for lower electronic states, 2 runs (108 to 124 atoms): 159 to 165 s each on 16 vCPUs (AMD EPYC).", "optB88-vdW single point on a slab, with a search for lower electronic states, 2 runs (108 to 124 atoms): 43 to 89 s each on 16 vCPUs (AMD EPYC).", "RPBE single point on a slab, with a search for lower electronic states, 2 runs (108 to 124 atoms): 38 to 59 s each on 16 vCPUs (AMD EPYC).", "rev-vdW-DF2 force constants of an adsorbate by finite differences in the DFT code, 3 runs (124 atoms): 580 to 868 s each on 16 vCPUs (AMD EPYC)."]}